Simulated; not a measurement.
{"formula": "NpPtGa5", "space_group": "P4/mmm", "property": "Mössbauer parameters", "of": {"nucleus": "237Np"}, "method": {"name": "r²SCAN", "program": "dft", "known_error": "In our tests its isomer shifts missed 6 measured ones by 6 mm/s on average, of a range of 92."}, "notes": ["The parameters are for atoms at rest. They are calculated with harder PAW data than usual. Velocities are for the γ ray of 59.54 keV. The coupling is eQVzz, for the ground level's tabulated quadrupole moment Q of +3886 mb (Stone, IAEA, INDC(NDS)-0833, 2021).", "The isomer shift is against NpAl₂, from the density at the nucleus by a straight line that is fitted to the measured shifts of 6 sites. So few sites, of which only one is in a metal, make the known error itself unsure. The one of Np(VI) was missed by 16 mm/s when it was left out of the fit. We haven't compared this nucleus's calculated couplings with measured ones.", "Spin–orbit coupling is left out, which can move the gradients at and beside Np and Pt. In our tests it moved some heavy elements' by next to nothing, and Bi's in Bi₂Se₃ by over half.", "The gradients are those of the magnetic state, whose order, uneven filling of the orbitals or slight distortion can give a site a gradient or an asymmetry that the structure's symmetry forbids.", "The remaining notes are on the crystal's structure and ground state.", "A partly filled 5f shell has several states in r²SCAN, and a calculation can end in one that is up to 0.1 eV per atom above the lowest, with another gap and another ranking of the magnetic orders. In our tests, r²SCAN's volumes for metals with moments on uranium, plutonium or americium ran from 6% too small to 15% too large.", "The ground state's moments on neptunium are the spins alone, without the orbital moments that spin–orbit coupling brings. The real moments on neptunium, and their order, may be quite different, and in many such metals they vanish.", "DFT can miss strong correlation in the 5f bands of neptunium, so the real states at the Fermi level may be quite different.", "r²SCAN can give a metal moments that are too large, or that the real one lacks, and can choose the wrong order."], "values": {"sites": {"Np": {"isomer_shift_mm_per_s": 13, "quadrupole_coupling_mm_per_s": null}}}, "structure": {"cell": {"a": 4.334, "c": 6.867}, "sites": [["Np", "1a", 0, 0, 0], ["Pt", "1b", 0, 0, 0.5], ["Ga", "1c", 0.5, 0.5, 0], ["Ga", "4i", 0, 0.5, 0.2978]], "relaxed_in": "r²SCAN", "starting_structure": "a calculated one from the Alexandria database"}, "ground_state": {"method": "r²SCAN", "program": "dft", "energy_above_hull_meV_per_atom": 0, "magnetic_order": "antiferromagnetic"}, "notes_on_the_results": {"notes": ["At Np the calculation gives a quadrupole coupling eQVzz of −9.02 mm/s, from Vzz = −4.61 along c and η = 0.62, with Vzz in 10²¹ V/m².", "No quadrupole coupling is given as a value, since the f shell may be partly filled, and this calculation can't be relied on for which of its orbitals are filled.", "No hyperfine field is given, since at Np it usually comes mostly from the 5f electrons' orbital moment, which needs spin–orbit coupling."]}, "run_times": {"this_property": ["r²SCAN single point with electric field gradients, 2 runs (14 atoms, spin-polarised, 800 eV cutoff): 2.9 min (320 k-points) and 4.2 min (720 k-points) on 16 vCPUs (Intel Xeon)."]}}